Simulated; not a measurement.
{"formula": "SrCuTeO6", "space_group": "P312", "property": "phonon spectrum", "method": {"name": "harmonic phonons by finite displacements in r²SCAN", "program": "The DFT code for the forces and phonopy 4.13 for the interpolation, with our own scripts for the force constants and sums", "known_error": "In our tests of r²SCAN on magnetic insulators, mostly with a U, the highest optical frequency at Γ, without any longitudinal shift, was typically 1% from the measured one and at worst 35% (17 crystals), and the entropy, which lacks the spins' part, up to 22% too low (4)."}, "notes": ["The force constants are from frozen waves at 8 distinct wavevectors, on a superlattice that is at least 10 Å across.", "Its magnetic state has less symmetry than its space group, as has any distortion that comes with it, which can split modes, and where it makes two kinds of one named point, the softer is listed.", "The LO–TO splitting is from Born charges and ε∞ found by perturbation theory with PBEsol+U, on the crystal as relaxed in PBEsol+U, with a U of 7 eV on Cu, so the longitudinal modes and the highest frequency are less sure than the rest.", "The optical frequencies at Γ are without the shift of the longitudinal modes.", "The sums over the modes are given whether or not the crystal survives to each temperature, and leave out anharmonicity, thermal expansion and the spins' part.", "An instability between the calculated wavevectors could be missed, as could a weak one to a uniform strain.", "The Debye temperature is that of a Debye spectrum with the same mean frequency, and can lie far from the usual one, which rests on the sound waves.", "The values leave out spin–orbit coupling.", "The remaining notes are on the crystal's structure and ground state.", "r²SCAN can choose the wrong magnetic order, or give one to a crystal that really has none."], "caution": "Some of these results are doubtful; see the notes after them.", "structure": {"cell": {"a": 5.092, "c": 5.431}, "sites": [["Sr", "1a", 0, 0, 0], ["Cu", "1d", "1/3", "2/3", 0.5], ["Te", "1f", "2/3", "1/3", 0.5], ["O", "6l", 0.3801, 0.0015, 0.7002]], "relaxed_in": "r²SCAN", "starting_structure": "a calculated one from the Alexandria database"}, "values": {"has_imaginary_modes": false, "highest_frequency_cm-1": 709, "optical_frequencies_at_gamma_cm-1": [120, 124, 141, 184, 205, 218, 259, 260, 292, 302, 318, 324, 411, 414, 438, 533, 562, 566, 579, 590, 624, 681, 690, 705], "highest_longitudinal_frequency_at_gamma_cm-1": 707, "frequencies_at_zone_boundary_cm-1": {"L": [44, 81, 112, 130, 133, 148, 191, 206, 213, 249, 257, 277, 292, 332, 340, 400, 416, 470, 543, 556, 570, 599, 601, 626, 674, 692, 699], "A": [63, 65, 102, 106, 109, 179, 184, 203, 209, 259, 263, 292, 301, 318, 323, 413, 422, 438, 534, 560, 571, 593, 596, 646, 678, 687, 703], "M": [64, 78, 106, 109, 141, 146, 194, 215, 219, 248, 259, 281, 284, 328, 337, 393, 422, 455, 545, 556, 578, 588, 610, 621, 681, 686, 706]}, "dispersion_cm-1": {"(ζ, 0, 0)": {"ζ = 0": [0, 0, 0, 121, 132, 141, 185, 205, 219, 259, 275, 294, 302, 318, 326, 414, 426, 440, 540, 562, 569, 583, 591, 625, 682, 693, 706], "ζ = 1/4*": [35, 67, 103, 110, 135, 142, 170, 199, 225, 255, 281, 291, 299, 320, 331, 411, 432, 449, 542, 559, 569, 585, 598, 624, 678, 694, 706], "ζ = 1/2": [66, 79, 111, 117, 137, 146, 192, 202, 230, 254, 261, 270, 292, 333, 345, 408, 433, 458, 548, 554, 569, 590, 600, 626, 675, 697, 707]}, "(ζ, ζ, 0)": {"ζ = 0": [0, 0, 0, 123, 130, 141, 184, 205, 222, 259, 265, 296, 303, 318, 330, 413, 417, 438, 550, 564, 568, 581, 591, 624, 683, 691, 707], "ζ = 1/3*": [77, 87, 111, 129, 142, 144, 181, 197, 214, 244, 264, 284, 308, 328, 340, 404, 436, 452, 543, 552, 579, 591, 599, 624, 678, 696, 705], "ζ = 1/2": [66, 79, 111, 117, 137, 146, 192, 203, 230, 254, 262, 270, 292, 333, 345, 409, 433, 459, 544, 554, 569, 590, 600, 626, 675, 696, 707]}, "(0, 0, ζ)": {"ζ = 0": [0, 0, 0, 120, 124, 172, 184, 207, 218, 260, 271, 292, 302, 318, 324, 414, 414, 438, 533, 562, 569, 587, 590, 639, 681, 690, 705], "ζ = 1/4*": [41, 42, 70, 114, 119, 178, 182, 206, 214, 261, 266, 294, 300, 318, 324, 413, 419, 438, 534, 561, 570, 590, 593, 642, 680, 689, 704], "ζ = 1/2": [63, 65, 102, 106, 109, 179, 184, 203, 209, 259, 263, 292, 301, 318, 323, 413, 422, 438, 534, 560, 571, 593, 596, 646, 678, 687, 703]}}, "density_of_states": {"bin_width_cm-1": 40, "percent_of_modes": [0, 5, 8, 8, 7, 5, 8, 7, 6, 0, 7, 4, 0, 7, 9, 6, 3, 8]}, "mean_frequency_cm-1": 365, "mean_frequency_by_element_cm-1": {"Sr": 124, "Cu": 295, "Te": 236, "O": 439}, "debye_temperature_of_the_mean_frequency_K": 700, "widest_gap_cm-1": 63, "branch_groups": [{"branches": 15, "range_cm-1": [0, 351], "kinetic_energy_percent": {"O": 48, "Sr": 20, "Te": 17, "Cu": 16}}, {"branches": 3, "range_cm-1": [393, 470], "kinetic_energy_percent": {"O": 89}}, {"branches": 5, "range_cm-1": [533, 612], "kinetic_energy_percent": {"O": 89}}, {"branches": 1, "range_cm-1": [621, 646], "kinetic_energy_percent": {"O": 88, "Te": 10}}, {"branches": 3, "range_cm-1": [673, 709], "kinetic_energy_percent": {"O": 94}}], "zero_point_energy_meV_per_atom": 67.9, "vibrational_free_energy_meV_per_atom": {"50 K": 68, "100 K": 66, "200 K": 57, "298 K": 40, "600 K": -47, "1000 K": -217}, "vibrational_entropy_J_per_K_mol_atoms": {"50 K": 1.5, "100 K": 5.2, "200 K": 12.9, "298 K": 19.6, "600 K": 34.5, "1000 K": 46.6}, "isochoric_heat_capacity_J_per_K_mol_atoms": {"50 K": 3.1, "100 K": 7.8, "200 K": 14.8, "298 K": 18.8, "600 K": 23.0, "1000 K": 24.2}, "isochoric_specific_heat_at_298_K_J_per_g_K": 0.451, "mean_on_site_force_constant_N_per_m": {"Sr": 93, "Cu": 413, "Te": 655, "O": 215}, "rms_displacement_along_one_axis_at_298_K_Å": null, "rms_displacement_along_one_axis_at_0_K_Å": null, "rms_displacement_by_axis_at_298_K_Å": null}, "ground_state": {"method": "r²SCAN", "program": "dft", "energy_above_hull_meV_per_atom": 69, "magnetic_order": "antiferromagnetic"}, "notes_on_the_results": {"notes": ["No mode is imaginary at the wavevectors that were calculated. Between them the interpolation dips to 8i cm⁻¹ in a few modes, which is probably its own error.", "The zone's boundary is listed only where a wave doubles the cell. The softest mode there has 40% of its kinetic energy on Sr, 27% on Te, 23% on O and 10% on Cu, and moves the atoms mostly perpendicular to c.", "The displacements are unsettled and may be far off, and the sums at 50 to 200 K are less sure than the rest, since they rest on the longest waves, which the interpolation makes too soft.", "The forces are those of its calculated antiferromagnetic order at 0 K.", "The dispersion's lines are in the reciprocal axes of the conventional cell, and run from Γ up to the wave that doubles the primitive cell. A point with * is interpolated, which is least sure for the lowest branches, and can make a real mode imaginary. At ζ = 0 the longitudinal modes have their shift for that direction. The moments make some equivalent directions unlike. Each line is only one of those, and its indices don't say which. Here the interpolation may well make the lowest modes too soft.", "The remaining notes are on the crystal's structure and ground state.", "A distortion to a lower symmetry strains the crystal by up to 2.1% and shifts atoms by up to 0.08 Å, which is averaged out in the structure that is given.", "Without a U, the gap in r²SCAN of a compound with moments on an open d shell can be several times too narrow."]}, "run_times": {"this_property": ["r²SCAN single point, 244 runs (spin-polarised): from 25 s (18 atoms, 240 k-points) to 4.8 min (36 atoms, 120 k-points) on 16 vCPUs, summing to 6.0 h.", "PBEsol+U single point, 12 runs (18 atoms, spin-polarised): from 8 s (24 k-points, light settings) to 24 s (36 k-points) on 4 vCPUs (Intel Xeon), summing to 3.5 min.", "PBEsol+U single point, 2 runs (18 atoms, spin-polarised): 11 s (150 k-points) and 52 s (192 k-points) on 16 vCPUs.", "PBEsol+U search for the lowest filling of the orbitals, 2 runs (18 atoms, 12 k-points, spin-polarised, light settings): 10 to 15 s each on 4 vCPUs (Intel Xeon).", "PBEsol+U relaxation (18 atoms, 72 k-points, spin-polarised, 8 steps): 30 s on 16 vCPUs (Intel Xeon).", "PBEsol+U single point with band energies, 3 runs (18 atoms, 150 k-points, spin-polarised): from 11 s (bands at 15 k-points) to 40 s (bands at 276 k-points) on 16 vCPUs, summing to 87 s.", "PBEsol+U DFPT permittivity and Born charges with their ground state (18 atoms, 150 k-points, 600-point k-mesh for the field's response in a reduced basis, spin-polarised): 9.8 min on 32 vCPUs (Intel Xeon).", "phonopy, phonon spectrum and thermal properties from given force constants (9 atoms): 4 s on 4 vCPUs (Intel Xeon).", "phonopy, phonon density of states from given force constants (9 atoms): 2 s on 4 vCPUs (Intel Xeon).", "phonopy, phonon dispersion from given force constants (9 atoms): 2 s on 4 vCPUs (Intel Xeon).", "Together these used 102 vCPU-hours."]}}